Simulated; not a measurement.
{"series": "Metals at charge +6 in amorphous Ta₃N₅", "what_changes": "the metal", "about": "These values are gathered from the members' own records, and the series may have further members that aren't given here. A pair of members is compared in the methods that have both. The methods disagree on it if two put it in opposite orders, each by more than any stated margin, and it's otherwise too close to tell if one is within that margin. Signs are counted likewise. A percentage is null where the mean size is within the margin. Agreement between methods doesn't show that they're right.", "quantities": [{"quantity": "the barrier to moving 10 Å from the lowest site, in eV", "methods_and_checks": ["Plane-wave PAW DFT, at Γ, as means over one to four periodic amorphous cells. The cells were quenched by a learned potential, or built by bond switching with an assumed chemistry and annealed by one, and then relaxed by DFT. r²SCAN found the structures. The other methods are single points at its lowest sites and its one or two highest tops, and may themselves prefer others. DD-PBE0 is PBE0 with 1/ε∞ of exact exchange. The guest is one added atom, and a charge is the whole cell's. The barriers missed their check, as singly charged ions' barriers in SiO₂ and As₂Se₃ were about a quarter too low, and most other films and charges are unchecked. Cells scatter by about 20%, and barriers over 2.8 eV are usually too high, as lower chains are missed."], "members": [{"member": "Mo", "note": "r²SCAN's cells give 5.48 and 5.46. Some have doubts on their state or path.", "r²SCAN": 5.47, "r²SCAN+rVV10": 5.45, "PBEsol": 4.93, "HSE06": 5.69, "DD-PBE0": 5.35}, {"member": "W", "note": "r²SCAN's cells give 7.82 and 6.18. Some have doubts on their state or path.", "r²SCAN": 7.0, "r²SCAN+rVV10": 7.02, "PBEsol": 6.16, "HSE06": 6.85, "DD-PBE0": 6.73}, {"member": "Re", "note": "r²SCAN's cells give 5.77 and 6.59. Some have doubts on their state or path.", "r²SCAN": 6.18, "r²SCAN+rVV10": 6.2, "PBEsol": 5.55, "HSE06": 6.36, "DD-PBE0": 6.02}], "agreement": {"margin": 0.15, "all methods": {"on_each_member's_sign": {"agree": 3, "disagree": 0}, "on_each_pair's_order": {"agree": 3, "disagree": 0}}, "r²SCAN+rVV10 against r²SCAN": {"on_each_member's_sign": {"agree": 3, "disagree": 0}, "on_each_pair's_order": {"agree": 3, "disagree": 0}, "mean_difference": 0.00667, "mean_absolute_difference_as_percent_of_the_mean_size": 0.3, "mean_absolute_difference_in_changes_between_members_as_percent_of_their_mean_size": 2.6}, "PBEsol against r²SCAN": {"on_each_member's_sign": {"agree": 3, "disagree": 0}, "on_each_pair's_order": {"agree": 3, "disagree": 0}, "mean_difference": -0.67, "mean_absolute_difference_as_percent_of_the_mean_size": 10.8, "mean_absolute_difference_in_changes_between_members_as_percent_of_their_mean_size": 19.6}, "HSE06 against r²SCAN": {"on_each_member's_sign": {"agree": 3, "disagree": 0}, "on_each_pair's_order": {"agree": 3, "disagree": 0}, "mean_difference": 0.0833, "mean_absolute_difference_as_percent_of_the_mean_size": 2.9, "mean_absolute_difference_in_changes_between_members_as_percent_of_their_mean_size": 24.2}, "DD-PBE0 against r²SCAN": {"on_each_member's_sign": {"agree": 3, "disagree": 0}, "on_each_pair's_order": {"agree": 3, "disagree": 0}, "mean_difference": -0.183, "mean_absolute_difference_as_percent_of_the_mean_size": 2.9, "mean_absolute_difference_in_changes_between_members_as_percent_of_their_mean_size": 9.8}}}]}